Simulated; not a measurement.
{"formula": "CoSbS", "space_group": "Pbca", "property": "surface energy and band edges", "of": {"face": "(0 0 1)", "termination": "S, with Co at 0.59 Å beneath it as cut"}, "method": {"name": "r²SCAN on a slab, with HSE06 for the band edges that are marked so", "program": "dft", "known_error": "In our tests on ten faces, ionisation energies were on average 0.4 eV off in HSE06 and 0.8 in r²SCAN, and up to 1.1 and 1.7 too low (MgO), and seven faces' affinities 0.3 and 0.4 eV off on average, and up to 0.9 and 1.2; the surface energy is untested."}, "notes": ["The slab has no spin, so any moment that Co would take up at the face is left out.", "The cut breaks 11.6 Co–S (2.27 Å) bonds per nm², for the two new faces together.", "The slab is bare and stoichiometric. A learned potential (PET-OMat) chose its cut and starting positions, from which r²SCAN relaxed it, with its middle held. A reconstruction may have been missed.", "The values leave out spin–orbit coupling."], "caution": "Some of these results are doubtful; see the notes after them.", "values": {"surface_energy_J_per_m2": 0.79, "ionisation_energy_eV": 5.35, "electron_affinity_eV": 4.7, "ionisation_energy_hse06_eV": 5.59, "electron_affinity_hse06_eV": 4.28, "gap_at_face_eV": 0.64, "tensile_surface_stress_averaged_over_directions_N_per_m": 0.3, "outer_atoms_move_out_from_slab_middle_A": {"S": -0.09}}, "structure": {"cell": {"a": 5.822, "b": 5.947, "c": 11.643}, "sites": [["Co", "8c", 0.0138, 0.166, 0.1155], ["Sb", "8c", 0.1195, 0.0499, 0.3201], ["S", "8c", 0.1319, 0.6883, 0.5652]], "relaxed_in": "r²SCAN", "starting_structure": "a measured one from the Crystallography Open Database", "slab": {"atoms": 48, "thickness_A": 23.3, "surface_cell": {"a": 5.82, "b": 5.95, "gamma": 90.0}}}, "ground_state": {"method": "r²SCAN", "program": "dft", "energy_above_hull_meV_per_atom": 0, "magnetic_order": "none"}, "notes_on_the_results": {"notes": ["The band edges in HSE06 rest on its gap for the crystal, of 1.31 eV. If this gap lies between the filled and the empty d levels of Co, HSE06 may overstate it, since in pyrite it sets such levels over 1 eV farther apart than GW does (Zhang and Jiang, 2021, Front. Chem. 9, 747972).", "Another cut of this face gives 0.92 J/m².", "The remaining notes are on the crystal's structure and ground state.", "Without spin–orbit coupling, a narrow gap in r²SCAN of a compound of Sb, Te, Hg or Tl can be too wide as well as too narrow."]}, "run_times": {"this_property": ["The learned potential PET-OMat, first guess at the structure, which DFT may not use (24 atoms): 12 s on 4 vCPUs (AMD EPYC).", "The learned potential PET-OMat, screening and relaxations of candidate slabs, 4 runs: from 66 s (at most 128 atoms, 1 face) to 3.5 min (at most 128 atoms, 14 faces) on 16 vCPUs, summing to 8.3 min.", "r²SCAN relaxation in a fixed cell, 2 runs (24 atoms, 16 k-points, cell with vacuum): 37 s (5 steps) and 82 s (6 steps) on 4 vCPUs (Intel Xeon).", "r²SCAN single point, 5 runs (24 atoms): from 17 s (90 k-points) to 60 s (25 k-points, cell with vacuum) on 4 vCPUs, summing to 2.5 min.", "r²SCAN relaxation in a fixed cell, 6 runs (cell with vacuum): from 25 s (48 atoms, 16 k-points, 4 steps) to 91 s (72 atoms, 8 k-points, 6 steps) on 16 vCPUs (AMD EPYC), summing to 5.4 min.", "r²SCAN single point, 7 runs (cell with vacuum): from 14 s (48 atoms, 6 k-points) to 60 s (72 atoms, 15 k-points) on 16 vCPUs, summing to 3.7 min.", "r²SCAN single point, 3 runs (cell with vacuum): from 16 s (24 atoms, 9 k-points) to 54 s (48 atoms, 6 k-points) on 4 vCPUs (AMD EPYC), summing to 87 s.", "r²SCAN single point with band energies, 4 runs (cell with vacuum): from 50 s (48 atoms, 25 k-points, bands at 28 k-points) to 2.7 min (72 atoms, 15 k-points, bands at 18 k-points) on 16 vCPUs (AMD EPYC), summing to 6.2 min.", "r²SCAN single point with band energies (24 atoms, 75 k-points, bands at 1 k-point): 21 s on 4 vCPUs (AMD EPYC).", "HSE06 single point with band energies (24 atoms, 75 k-points, bands at 4 k-points): 62 s on 32 vCPUs (AMD EPYC).", "HSE06 single point, 4 runs (cell with vacuum): from 34 s (24 atoms, 9 k-points) to 2.5 min (48 atoms, 6 k-points) on 16 vCPUs (AMD EPYC), summing to 5.7 min.", "Together these used 8.8 vCPU-hours.", "These runs were for 4 cuts of its faces together."]}}